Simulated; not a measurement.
{"formula": "Rb3Ag2F9", "space_group": "P-3m1", "property": "magnetic ground state among collinear orders", "method": {"name": "r²SCAN", "program": "dft", "known_error": "On insulators without a U in our tests, it told rightly whether a magnet has a net moment or is an antiferromagnet in 124 of 135, missed measured ordered moments by 0.4 μB on average, and gave an order to 9 of 22 that really have none. Its competing phases and elements may have used any of our builds. Put on one zero, their energies agreed within 0.13 meV per atom in nine of ten, but about one magnetic run in fifty ended in another state."}, "notes": ["The moments are spins alone, and a site's is that within a sphere whose radius is about 0.4 of its atom's shortest bond.", "A label such as F2 counts that element's sites, in the structure's order."], "caution": "Some of these results are doubtful; see the notes after them.", "values": {"magnetic_order": "antiferromagnetic", "kind_of_order_is_decided_in_this_method": true, "net_moment_μB_per_formula_unit": 0.0, "site_moments_μB": {"Ag": [0.75, -0.75], "F2": [0.22, -0.22]}, "list_of_orders": [{"order": "the ground state's order (spins opposed in all of the Ag–Ag pairs at 4.20 Å and all at 6.31 Å)", "energy_meV_per_magnetic_atom": -191}, {"order": "spins opposed in all of the Ag–Ag pairs at 4.20 Å and none at 6.31 Å", "energy_meV_per_magnetic_atom": -190}, {"order": "spins opposed in 2/3 of the Ag–Ag pairs at 4.20 Å and 2/3 at 6.31 Å", "energy_meV_per_magnetic_atom": -112}, {"order": "spins opposed in 2/3 of the Ag–Ag pairs at 4.20 Å and 1/3 at 6.31 Å", "energy_meV_per_magnetic_atom": -112}, {"order": "no moments", "energy_meV_per_magnetic_atom": 0}]}, "structure": {"cell": {"a": 6.042, "c": 7.615}, "sites": [["Rb", "1a", 0, 0, 0], ["Rb", "2d", "1/3", "2/3", 0.3649], ["Ag", "2d", "1/3", "2/3", 0.8426], ["F", "3e", 0.5, 0, 0], ["F", "6i", 0.1746, 0.8254, 0.6906]], "relaxed_in": "r²SCAN", "starting_structure": "a calculated one from the Alexandria database"}, "ground_state": {"method": "r²SCAN", "program": "dft", "energy_above_hull_meV_per_atom": 26}, "notes_on_the_results": {"notes": ["By their coarse meshes of k-points, the list's energies can be several meV off.", "Spins are opposed in all of the Ag–Ag pairs at 4.23 Å and in none at 6.04 Å. The spins form alternating (001) layers, 2.4 to 5.2 Å apart. The pairs that F bridges at over 140° are Ag–F–Ag at 4.23 Å (180°), all opposed.", "This is the lowest state found from 12 collinear starts. The list's distances and energies, per Ag, are from rougher runs with fewer k-points, on the structure relaxed from parallel spins. With the two compared states relaxed and with the full k-points, this state lies 198 meV per Ag below the state without moments. The list leaves out further states, from −5.4 up. In the list, the state at 0 is a metal.", "Without a U, the gap in r²SCAN of a compound with moments on an open d shell can be several times too narrow."]}}